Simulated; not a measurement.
{"formula": "Nd3MnGaS7", "space_group": "P6_3", "property": "spontaneous polarisation and its reversal", "method": {"name": "r²SCAN, by the Berry phase along a path from a relaxed non-polar structure, at 0 K", "program": "Our DFT code, with our own scripts for that structure, the path, the branch and the barrier", "known_error": "The error of these figures isn't known, since our tests against measurement counted no such run."}, "notes": ["Of six far references that were found, DFT was given only the two that a learned potential, PET-OMat, chose after relaxing each itself. No value here is the potential's.", "References were sought only in the crystal's primitive cell. An antipolar order that needs a larger cell wasn't tried, and could lie far lower, even below the crystal.", "The search can miss a real ferroelectric, as in our tests it did NaNO₂, which reverses by turning its groups.", "The remaining notes are on the crystal's structure and ground state.", "Nd is calculated as trivalent, with its 4f electrons held in the core, so their moment and levels are left out. Its PAW file is pslibrary's, regenerated with an added f projector that was set by agreement with VASP.", "r²SCAN can choose the wrong magnetic order, or give one to a crystal that really has none."], "caution": "Some of these results are doubtful; see the notes after them.", "values": {"spontaneous_polarisation_μC_per_cm2": null, "switching_barrier_upper_bound_meV_per_atom": null, "polar_well_depth_upper_bound_meV_per_atom": null, "ideal_switching_field_upper_bound_MV_per_cm": null}, "structure": {"cell": {"a": 10.011, "c": 6.154}, "sites": [["Nd", "6c", 0.1483, 0.3772, 0], ["Mn", "2a", 0, 0, 0.3019], ["Ga", "2b", "1/3", "2/3", 0.4212], ["S", "2b", "1/3", "2/3", 0.7854], ["S", "6c", 0.0963, 0.2375, 0.5658], ["S", "6c", 0.0953, 0.5754, 0.2711]], "relaxed_in": "r²SCAN", "starting_structure": "a calculated one from the Materials Project"}, "ground_state": {"method": "r²SCAN", "program": "our DFT code", "energy_above_hull_meV_per_atom": 0, "magnetic_order_without_4f_moments": "antiferromagnetic"}, "notes_on_the_results": {"notes": ["This run failed a check, so its figures are only in these notes, as calculated, and aren't given as values. The route that was found is so long and so high that it says little of the crystal's own polarisation.", "The polarisation came out as 28.7 μC/cm², along −c. The polarisation is the change from the reference, a non-polar structure halfway to the reversed crystal, on the one branch that the Berry phase follows over 10 points of a path from there to the crystal, which are interpolated and not relaxed. It is the charge that this route carries, and one that moves other atoms, or turns whole molecules, can give another size or the opposite sign.", "Relaxed with its symmetry held, the reference has space group P-1, and came out 216 meV per atom above the crystal.", "With its own axes and origin, it has a = 6.499 Å, b = 9.571 Å, c = 9.797 Å, alpha = 61.78°, beta = 88.56° and gamma = 85.37°, with Nd at 2i (0.1797, 0.793, 0.7982), Nd at 2i (0.2998, 0.8189, 0.3953), Nd at 2i (0.3005, 0.3731, 0.8136), Mn at 1a (0, 0, 0), Mn at 1d (0.5, 0, 0), Ga at 2i (0.25, 0.4402, 0.2255), S at 1b (0, 0, 0.5), S at 1c (0, 0.5, 0), S at 1e (0.5, 0.5, 0), S at 1h (0.5, 0.5, 0.5), S at 2i (0.0334, 0.6112, 0.6207), S at 2i (0.2159, 0.1095, 0.1134), S at 2i (0.2549, 0.7272, 0.1396), S at 2i (0.2824, 0.1006, 0.7696) and S at 2i (0.4607, 0.212, 0.3621).", "From the reference to the crystal, the crystal's sites move along the polarisation by Nd +0.26, Mn −0.06, Ga +0.75, S1 +0.02, S2 −0.14 and S3 +0.14 Å, measured from the mean of the S atoms. The largest shift in any direction is 1.49 Å, of Ga.", "Barrier to reversal: 216 meV per atom, since the reference is the top of the path. Another route could be easier.", "Ideal switching field: 120 MV/cm, from the path's steepest slope of the energy against the polarisation, with the whole crystal turning over at once. Real crystals switch at far lower fields, by moving the walls between domains, if they don't break down first.", "The path has a gap at every point that was calculated, and the reference's is 0.47 eV.", "Another reference, in space group P6_3/m, lies 270 meV per atom above the crystal. Its unrelaxed path's barrier is 270 meV per atom. By that route the polarisation would be 26.7 μC/cm² along +c, since other atoms end in other places, and so more or less charge is carried across the crystal.", "The search found only far references, which take a large shear, or a shift of over 1.2 Å for some atom or 0.56 Å as a root mean square. A real crystal may well not switch by so long a route.", "The remaining notes are on the crystal's structure and ground state.", "Without a U, the gap in r²SCAN of a compound with moments on an open d shell can be several times too narrow."]}, "run_times": {"this_property": ["The learned potential PET-OMat, screening of polarisation-switching paths (24 atoms, 6 paths): 29 s on 4 vCPUs (AMD EPYC).", "Our DFT code, r²SCAN relaxation, 4 runs (24 atoms, spin-polarised): from 21 s (54 k-points, 2 steps) to 51 s (36 k-points, 11 steps) on 16 vCPUs (AMD EPYC), summing to 2.5 min.", "Our DFT code, r²SCAN single point, 2 runs (24 atoms, spin-polarised): 25 s (128 k-points) and 41 s (80 k-points) on 16 vCPUs (AMD EPYC).", "Our DFT code, r²SCAN single point with band energies, 6 runs (24 atoms, spin-polarised): from 37 s (128 k-points, bands at 21 k-points) to 66 s (80 k-points, bands at 160 k-points) on 16 vCPUs (AMD EPYC), summing to 5.3 min.", "Our DFT code, r²SCAN single point with Berry-phase polarisation, 22 runs (24 atoms, spin-polarised): from 18 s to 35 s (both of those: 36 k-points) on 16 vCPUs (AMD EPYC), summing to 9.4 min.", "Together these used 4.9 vCPU-hours."]}}